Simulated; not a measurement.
{"title": "On amorphous HfF₄, one Hf atom takes 3 Br in exchange for the surface's halide", "sort": "ligand exchange", "process": "A model of a step in thermal atomic layer etching. Materials and reagents are varied systematically, so this pair needn't be a known or workable etch.", "surface": "amorphous HfF₄. The reacting atom is one of the top Hf atoms, chosen for its low coordination. It starts with 6 F as neighbours, of which 2 F are terminal.", "notation": "Each energy is that of its equation's right side less the left, so it's negative where energy is released. What isn't in square brackets is a gas.", "series": [{"series": "On fluorides and fluorinated surfaces, a metal atom takes 3 Br in exchange for the surface's halide", "what_changes": "the surface", "here": "amorphous HfF₄"}, {"series": "On surfaces of HfF₄, a metal atom takes 3 Br in exchange for the surface's halide", "what_changes": "the face or the site", "here": "amorphous HfF₄"}, {"series": "On amorphous HfF₄, one Hf atom takes 3 of an anionic ligand in exchange for the surface's halide", "what_changes": "the ligand", "here": "Br"}, {"series": "On amorphous HfF₄, one Hf atom takes one Br after another", "what_changes": "their number", "here": 3}], "method": {"slab": "The slab is the lowest of 16 melts that were quenched within about 25 ps by the learned potential PET-MAD with D3(BJ). Both its sides were relaxed in r²SCAN+rVV10 before its lowest atoms were held. For this record DFT relaxed all but the 41 held atoms of the slab's 105 (Hf₂₁F₈₄), in a periodic cell of 11.80 by 11.80 Å at 90° (1.39 nm²) that is 30 Å high.", "dft": "Plane-wave PAW DFT in our DFT code, with a cutoff of 570 eV (around which the plane waves fade out), the Γ point alone, Gaussian smearing of 0.02 eV and a dipole correction. Each gas is one molecule in a box, at the same cutoff. Structures were converged on r²SCAN+rVV10's own forces, to 0.03 eV/Å unless a doubt says otherwise, by our optimiser, in which a learned potential only chooses the next point. Each energy is then a single point with a search for lower electronic states, magnetic ones included. The values in HSE06-D3(BJ), rev-vdW-DF2, RPBE and ωB97M-V are such single points on r²SCAN+rVV10's structures, and not those methods' own minima or saddles. RPBE has no dispersion term, so can put a state that dispersion binds, as it does a large adsorbed molecule, far too high.", "search": "Each changed surface was searched with the potential PET-MAD-S 1.6, learned from r²SCAN without spin, with D3(BJ) added, in 432 to 480 relaxations from random starts, short hot dynamics, ligands placed anew and hops of anions. Only forms in which every ligand is whole and bonded to the reacting atom, and no other metal atom has moved by over 1.6 Å, were counted. Those counts include a deeper search, from new starts and with more moves of anions, for the surface with 2 Br on its Hf atom and 2 F fewer, the surface with 3 Br on its Hf atom and 3 F fewer and the surface without its Hf atom and 4 F. Molecules' shapes and spins were searched with the learned potential OrbMol-v2. DFT relaxed the lowest one or few of each, and its own lowest is given. A lower form may exist."}, "known_errors": ["This sort missed our check against the temperatures at which chlorosilanes and TiCl₄ begin to etch fluoride powders, which tests only an order. Over 17 cases, the energy of an atom's whole removal from one flat face in r²SCAN+rVV10 put 28 of 38 like pairs (74%) in the measured order, where the mark was 75% and chance gives 50%. Those cases rest on seven slabs, and no other ligand or sort of surface was tested.", "A search with twice the effort and another seed led DFT to a form of one of the changed surfaces over 0.1 eV lower in 11 of 46 repeated cases (by up to 1.33 eV). Those repeats were made without any deeper search. On halides, slabs with 1.5 to 2.1 times the atoms changed 12 cases' energies by 0.076 eV on average (2.1% of their mean size), and by at most 0.22. VASP, on the same structures and where it found the same total moments, changed 26 cases' energies by 0.035 eV on average (1.3% of their mean size), and by at most 0.18. A finer k-mesh changed 24 cases' energies by 0.007 eV on average (0.2% of their mean size), and by at most 0.08.", "With two or more ligands on the atom, one search alone can miss a far lower form. ", "Molecules and crystals passed our check of the changes between like cases, against measured or tabulated enthalpies, which include the vibrations that these energies lack. r²SCAN+rVV10's mean errors, with their shares of the enthalpies' mean size, were 0.17 eV (5%) for 19 sublimations of halides, 0.10 eV (9%) for 13 gaseous dimers and adducts, 0.31 eV (33%) for 9 gas reactions that each exchange two to four F for Cl (half of it from InF₃ alone) and 0.33 eV (35%) for 4 reactions that form gaseous acetylacetonates. In the first two groups its values mostly lie above the enthalpies. On r²SCAN+rVV10's structures the four shares were 4, 8, 50 and 52% in HSE06-D3(BJ); 11, 10, 39 and 46% in rev-vdW-DF2; 43, 42, 41 and 53% in RPBE; 4, 5, 35 and 24% in ωB97M-V.", "Energies are electronic ones, extrapolated to no smearing, with no zero-point, thermal or entropy terms and no spin–orbit coupling. They hold for this slab and coverage, and the slab's size wasn't varied for this case.", "These are differences between minima. No barrier was calculated, nor any decomposition of the ligands, and each gas is the one written molecule, though some would condense or form larger ones."], "doubts": ["An amorphous surface has many unlike sites, and this is one site of one small model."], "values": [{"quantity": "energy to take up the last ligand from its acid", "definition": "[the surface with 2 Br on its Hf atom and 2 F fewer] + HBr → [the surface with 3 Br on its Hf atom and 3 F fewer] + HF", "eV": {"r²SCAN+rVV10": 0.46, "HSE06-D3(BJ)": 0.29, "rev-vdW-DF2": 0.45, "RPBE": 0.63, "ωB97M-V": 0.44}, "agreement": "The 4 methods with dispersion agree on the sign, and span 0.17 eV, or 37% of r²SCAN+rVV10's value. RPBE, without dispersion, has the same sign as r²SCAN+rVV10."}, {"quantity": "energy for the atom to leave with its ligands", "definition": "[the surface with 3 Br on its Hf atom and 3 F fewer] → [the surface without its Hf atom and 4 F] + HfFBr₃", "eV": {"r²SCAN+rVV10": 2.65, "HSE06-D3(BJ)": 2.56, "rev-vdW-DF2": 1.91, "ωB97M-V": 2.77}}, {"quantity": "energy for the atom to leave as its plain halide", "definition": "[the starting surface] → [the surface without its Hf atom and 4 F] + HfF₄", "eV": {"r²SCAN+rVV10": 3.0, "HSE06-D3(BJ)": 2.72, "rev-vdW-DF2": 2.23, "ωB97M-V": 3.05}}, {"quantity": "energy of the whole removal from this site", "definition": "[the starting surface] + 3 HBr → [the surface without its Hf atom and 4 F] + HfFBr₃ + 3 HF", "eV": {"r²SCAN+rVV10": 3.55, "HSE06-D3(BJ)": 3.04, "rev-vdW-DF2": 2.89, "RPBE": 1.4, "ωB97M-V": 3.62}, "agreement": "The 4 methods with dispersion agree on the sign, and span 0.73 eV, or 21% of r²SCAN+rVV10's value. RPBE, without dispersion, has the same sign as r²SCAN+rVV10."}, {"quantity": "energy to take up the last ligand from another reagent", "definition": "[the surface with 2 Br on its Hf atom and 2 F fewer] + SiBr₄ → [the surface with 3 Br on its Hf atom and 3 F fewer] + SiFBr₃", "eV": {"r²SCAN+rVV10": -0.09, "rev-vdW-DF2": -0.03, "RPBE": 0.17, "ωB97M-V": -0.09}}, {"quantity": "energy of the whole removal from this site by that reagent", "definition": "[the starting surface] + 3 SiBr₄ → [the surface without its Hf atom and 4 F] + HfFBr₃ + 3 SiFBr₃", "eV": {"r²SCAN+rVV10": 1.91, "HSE06-D3(BJ)": 1.83, "rev-vdW-DF2": 1.45, "RPBE": 0.03, "ωB97M-V": 2.02}, "agreement": "The 4 methods with dispersion agree on the sign, and span 0.57 eV, or 30% of r²SCAN+rVV10's value."}], "notes": ["In the search for the surface with 3 Br on its Hf atom and 3 F fewer, the learned potential met a form 0.28 eV below its own lowest, in which a ligand was no longer bonded to the reacting atom, and which DFT didn't calculate. That form was passed over, so the state may be metastable."], "states": {"about": "All of these are r²SCAN+rVV10's, unless a key names another method. An atom's number is its place in the cell, and a bonded neighbour is any atom within about 1.3 times the sum of the covalent radii. A slab's gap and edges are those of the whole thin slab at its k-points, surface states and underside included, so they aren't the material's own. Where a molecule has no bound empty level, its LUMO is a state of its box. The dipole is the whole cell's, and is positive where its positive end is on top. Numbers differ from state to state. Positions are those of the reacting atom, its ligands and their bonded neighbours, or of the atoms around a vacancy, with the vacuum along +z.", "each": [{"state": "the starting surface", "formula": "Hf₂₁F₈₄", "bonded_neighbours_Å": {"Hf101": "F58 1.88, F29 1.88, F81 2.06, F43 2.08, F40 2.08, F64 2.14"}, "bonds_that_tie_it_to_the_surface_Å": {"Hf101": [2.06, 2.08, 2.08, 2.14]}, "bader_charges_e": {"Hf101": 2.89}, "gap_eV": {"r²SCAN+rVV10": 6.51, "HSE06-D3(BJ)": 8.09}, "band_edges_from_the_vacuum_eV": {"r²SCAN+rVV10": {"highest_filled": -10.42, "lowest_empty": -3.9}, "HSE06-D3(BJ)": {"highest_filled": -11.54, "lowest_empty": -3.45}}, "dipole_e_Å": 0.31, "positions_Å": "F29 11.54 6.23 16.30; F40 10.16 8.56 15.70; F43 10.86 7.35 13.63; F58 8.60 5.91 16.45; F64 8.46 6.97 13.86; F81 10.44 4.86 14.20; Hf101 9.96 6.53 15.32"}, {"state": "the surface with 2 Br on its Hf atom and 2 F fewer", "formula": "Hf₂₁Br₂F₈₂", "other_starts_relaxed_by_dft_lie_higher_by_eV": [0.0, 0.2, 0.24], "bonded_neighbours_Å": {"Hf99": "F79 2.06, F42 2.07, F39 2.08, F62 2.14, Br104 2.46, Br105 2.48"}, "bonds_that_tie_it_to_the_surface_Å": {"Hf99": [2.06, 2.07, 2.08, 2.14]}, "ligands'_bonds_to_metal_atoms_Å": ["Br: Br104–Hf99 2.46", "Br: Br105–Hf99 2.48"], "rise_from_its_starting_place_Å": 0.03, "bader_charges_e": {"Hf99": 2.64, "Br104": -0.54, "Br105": -0.55, "sum over the ligands": -1.09}, "gap_eV": {"r²SCAN+rVV10": 4.22, "HSE06-D3(BJ)": 5.2}, "dipole_e_Å": 0.35}, {"state": "the surface with 3 Br on its Hf atom and 3 F fewer", "formula": "Hf₂₁Br₃F₈₁", "other_starts_relaxed_by_dft_lie_higher_by_eV": [0.4, 0.48, 0.5], "bonded_neighbours_Å": {"Hf98": "F56 2.04, F42 2.11, F62 2.13, Br104 2.45, Br105 2.48, Br103 2.66"}, "bonds_that_tie_it_to_the_surface_Å": {"Hf98": [2.04, 2.11, 2.13]}, "ligands'_bonds_to_metal_atoms_Å": ["Br: Br103–Hf87 2.75, Br103–Hf98 2.66", "Br: Br104–Hf98 2.45", "Br: Br105–Hf98 2.48"], "rise_from_its_starting_place_Å": 0.07, "bader_charges_e": {"Hf98": 2.56, "Br103": -0.59, "Br104": -0.53, "Br105": -0.55, "sum over the ligands": -1.68}, "gap_eV": {"r²SCAN+rVV10": 4.28, "HSE06-D3(BJ)": 5.22}, "band_edges_from_the_vacuum_eV": {"r²SCAN+rVV10": {"highest_filled": -8.14, "lowest_empty": -3.85}, "HSE06-D3(BJ)": {"highest_filled": -8.65, "lowest_empty": -3.43}}, "dipole_e_Å": 0.37, "positions_Å": "F42 10.92 7.55 13.96; F56 10.39 4.88 14.12; F62 8.52 6.90 13.85; Hf87 11.49 10.12 14.90; Hf98 9.89 6.40 15.39; Br103 9.66 8.81 16.48; Br104 8.18 5.27 16.74; Br105 11.98 5.93 16.65"}, {"state": "HBr", "formula": "HBr", "bonded_neighbours_Å": {"H1": "Br2 1.42"}, "bader_charges_e": {"H1": 0.13, "Br2": -0.13}}, {"state": "HF", "formula": "HF", "bonded_neighbours_Å": {"H1": "F2 0.92"}, "bader_charges_e": {"H1": 0.72, "F2": -0.72}}, {"state": "the surface without its Hf atom and 4 F", "formula": "Hf₂₀F₈₀", "other_starts_relaxed_by_dft_lie_higher_by_eV": [0.06, 0.06, 0.12, 0.28], "bonded_neighbours_Å": {"F39": "Hf86 2.06, Hf93 2.19", "F60": "Hf91 1.89", "Hf86": "F40 1.87, F39 2.06, F75 2.07, F38 2.09, F29 2.10, F41 2.11, F4 2.19", "Hf85": "F17 2.03, F23 2.03, F69 2.04, F49 2.05, F10 2.07, F77 2.08, F63 2.14", "Hf91": "F60 1.89, F30 1.95, F72 2.06, F28 2.10, F66 2.12, F59 2.15, F26 2.18", "F54": "Hf88 1.89", "F77": "Hf85 2.08, Hf99 2.17", "Hf88": "F34 1.89, F54 1.89, F79 2.11, F19 2.13, F64 2.19, F72 2.19, F8 2.30"}, "gap_eV": {"r²SCAN+rVV10": 6.17, "HSE06-D3(BJ)": 7.77}, "dipole_e_Å": 0.2, "positions_Å": "F39 10.83 -3.71 14.05; F54 17.35 -6.09 15.37; F60 8.37 -4.95 13.74; F77 12.93 -8.37 13.70; Hf85 11.38 -7.84 12.42; Hf86 11.46 -1.85 14.67; Hf88 15.67 -5.58 14.66; Hf91 7.07 -4.49 12.45"}, {"state": "HfFBr₃", "formula": "HfBr₃F", "bonded_neighbours_Å": {"Hf1": "F2 1.87, Br4 2.45, Br3 2.45, Br5 2.45"}, "bader_charges_e": {"Hf1": 2.38, "F2": -0.67, "Br3": -0.57, "Br4": -0.57, "Br5": -0.57}, "homo_lumo_gap_eV": {"r²SCAN+rVV10": 5.25, "HSE06-D3(BJ)": 6.05}, "positions_Å": "Hf1 8.45 8.46 7.98; F2 8.55 9.75 6.63; Br3 8.26 6.25 6.92; Br4 10.50 8.60 9.33; Br5 6.48 8.92 9.36"}, {"state": "HfF₄", "formula": "HfF₄", "bonded_neighbours_Å": {"Hf1": "F5 1.89, F2 1.89, F4 1.89, F3 1.89"}, "bader_charges_e": {"Hf1": 2.78, "F5": -0.69}}, {"state": "SiBr₄", "formula": "SiBr₄", "bonded_neighbours_Å": {"Si1": "Br4 2.19, Br3 2.19, Br5 2.19, Br2 2.19"}, "bader_charges_e": {"Si1": 2.72, "Br5": -0.68}}, {"state": "SiFBr₃", "formula": "SiBr₃F", "bonded_neighbours_Å": {"Si1": "F2 1.58, Br3 2.18, Br4 2.18, Br5 2.18"}, "bader_charges_e": {"Si1": 2.94, "F2": -0.86, "Br5": -0.69}}]}, "run_times": ["r²SCAN+rVV10 relaxation in our DFT code, with the learned potential PET-MAD choosing the steps, 19 runs (100 to 105 atoms): 50 to 202 s each on 16 vCPUs (AMD EPYC, Intel Xeon).", "r²SCAN+rVV10 single point in our DFT code, with a search for lower electronic states, 19 runs (100 to 105 atoms): 89 to 973 s each on 16 vCPUs (AMD EPYC, Intel Xeon).", "search for low forms with the learned potential PET-MAD and D3(BJ), 9 runs (100 to 105 atoms): 896 to 3,853 s each on 16 vCPUs (AMD EPYC, Intel Xeon).", "search for low forms with the learned potential PET-MAD and D3(BJ) (105 atoms): 1,984 s on 32 vCPUs (AMD EPYC).", "rev-vdW-DF2 single point in our DFT code, with a search for lower electronic states, 5 runs (100 to 105 atoms): 50 to 148 s each on 16 vCPUs (AMD EPYC, AMD EPYC 9755, Intel Xeon).", "RPBE single point in our DFT code, with a search for lower electronic states, 5 runs (100 to 105 atoms): 32 to 88 s each on 16 vCPUs (AMD EPYC, Intel Xeon).", "HSE06-D3(BJ) single point in our DFT code, with a search for lower electronic states (105 atoms): 20 s on one H200.", "ωB97M-V single point in our DFT code, with a search for lower electronic states (105 atoms): 47 s on one H200.", "HSE06-D3(BJ) single point in our DFT code, with a search for lower electronic states, 2 runs (105 atoms): 20 to 21 s each on one H100.", "ωB97M-V single point in our DFT code, with a search for lower electronic states, 2 runs (105 atoms): 52 to 53 s each on one H100.", "search for a molecule's low forms with the learned potential OrbMol-v2, 6 runs (2 to 5 atoms): 9 to 16 s each on 8 vCPUs (AMD EPYC, Intel Xeon).", "r²SCAN+rVV10 relaxation of a molecule in our DFT code, with the learned potential OrbMol-v2 choosing the steps, 6 runs (2 to 5 atoms): 12 to 49 s each on 16 vCPUs (AMD EPYC, Intel Xeon).", "r²SCAN+rVV10 single point of a molecule in our DFT code, with a search for lower electronic states, 6 runs (2 to 5 atoms): 32 to 57 s each on 8 vCPUs (AMD EPYC).", "rev-vdW-DF2 single point of a molecule in our DFT code, with a search for lower electronic states, 6 runs (2 to 5 atoms): 18 to 77 s each on 8 vCPUs (AMD EPYC, Intel Xeon).", "RPBE single point of a molecule in our DFT code, with a search for lower electronic states, 6 runs (2 to 5 atoms): 9 to 41 s each on 8 vCPUs (AMD EPYC, Intel Xeon).", "HSE06-D3(BJ) single point of a molecule in our DFT code, with a search for lower electronic states, 2 runs (2 atoms): 19 to 21 s each on 8 vCPUs (AMD EPYC).", "ωB97M-V single point of a molecule in our DFT code, with a search for lower electronic states, 2 runs (2 atoms): 59 to 66 s each on 8 vCPUs (AMD EPYC).", "HSE06-D3(BJ) single point in our DFT code, with a search for lower electronic states, 2 runs (100 atoms): 699 to 877 s each on 16 vCPUs (Intel Xeon).", "ωB97M-V single point in our DFT code, with a search for lower electronic states, 2 runs (100 atoms): 3,264 to 3,282 s each on 16 vCPUs (Intel Xeon).", "HSE06-D3(BJ) single point of a molecule in our DFT code, with a search for lower electronic states (5 atoms): 34 s on 16 vCPUs (AMD EPYC).", "ωB97M-V single point of a molecule in our DFT code, with a search for lower electronic states (5 atoms): 191 s on 16 vCPUs (Intel Xeon).", "HSE06-D3(BJ) single point of a molecule in our DFT code, with a search for lower electronic states, 3 runs (5 atoms): 11 s each on one H200.", "ωB97M-V single point of a molecule in our DFT code, with a search for lower electronic states, 2 runs (5 atoms): 17 s each on one H100.", "ωB97M-V single point of a molecule in our DFT code, with a search for lower electronic states (5 atoms): 17 s on one H200."]}